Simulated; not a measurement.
{"formula": "Rb3Ag2NiF9", "space_group": "P-3m1", "property": "magnetocrystalline anisotropy and orbital moments", "method": {"name": "r²SCAN with spin–orbit coupling, by second variation with a local stand-in for r²SCAN's exchange–correlation kernel in the spins' response", "program": "dft", "known_error": "On 20 ferromagnetic metals in our tests, given their measured structures and orders, it had the measured easy direction for 15 and the anisotropy constant within a factor of two for 10, but another order can reverse its sign."}, "notes": ["The finest k-mesh has 1,152 points, with 132 empty bands and a smearing of 0.1 eV.", "In the calculated order, spins are opposed in all of the Ag–Ni pairs at 4.21 Å and in none of the Ag–Ag pairs at 4.36 Å. The real crystal's pattern can be another.", "An element's sites are numbered as they come in the structure.", "The remaining notes are on the crystal's structure and ground state.", "r²SCAN+U can choose the wrong magnetic order, or give one to a crystal that really has none."], "caution": "The crystal's structure or ground state is in some doubt; see the notes after the results.", "structure": {"cell": {"a": 6.02, "c": 7.382}, "sites": [["Rb", "1a", 0, 0, 0], ["Rb", "2d", "1/3", "2/3", 0.3336], ["Ag", "2d", "1/3", "2/3", 0.8222], ["Ni", "1b", 0, 0, 0.5], ["F", "3e", 0.5, 0, 0], ["F", "6i", 0.1559, 0.8441, 0.6543]], "relaxed_in": "r²SCAN+U (U = 2.4 eV on Ni)", "starting_structure": "a calculated one from the Alexandria database"}, "values": {"anisotropy_constant_MJ_per_m3": null}, "ground_state": {"method": "r²SCAN+U", "program": "dft", "energy_above_hull_meV_per_atom": 6, "magnetic_order": "ferrimagnetic"}, "notes_on_the_results": {"notes": ["None of the figures below is given as a value, since it is an oxide or a halide that comes out as a metal, which is often false and then spoils the anisotropy.", "Spin–orbit coupling is added to the collinear state by second variation. In r²SCAN the spin moments within atomic spheres are Ag −0.49, Ni 1.47, F1 −0.14 μB. This calculation leaves out the U, so its moments and gap differ from the ground state's. The magnetic atoms are taken to be those of Ag and Ni.", "The easy axis comes out as c. Spins at right angles to it, along a, cost 0.0020 meV per magnetic atom more, so K = 0.0041 MJ/m³, to within about 0.0041 from the k-points and their smearing.", "Orbital moments within atomic spheres, in second variation, with the spins along c and then along a, and positive where parallel to the atom's spin: Ag 0.093 and 0.095; Ni 0.065 and 0.064; F1 −0.005 and −0.005 μB.", "The remaining notes are on the crystal's structure and ground state.", "The ground state's Fermi level lies about 1.0 eV below a gap of about 3.0 eV, with 2 holes between them for every 15 atoms.", "The crystal comes out as a metal with its U, which suits insulators: a U favours moments, and an order of charges or orbitals that would open a gap can be missed."]}, "run_times": {"this_property": ["r²SCAN single point with force-theorem magnetic anisotropy, 2 runs (15 atoms, 144 k-points, spin-polarised): 58 s and 2.2 min (1,152-point k-mesh for the non-self-consistent bands) on 16 vCPUs (Intel Xeon).", "pymatgen, Ewald sums of magnetic dipoles: 1 s on 4 vCPUs (AMD EPYC).", "Together these used 52 vCPU-minutes."]}}